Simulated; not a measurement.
{"property": "adsorption energy beyond DFT", "adsorbate": "BCl3", "adsorbate_name": "boron trichloride", "adsorbate_formula": "BCl3", "surface": "bare Cu(111)", "series": ["Adsorption of chlorinating gases on bare Cu(111), changing the gas", "Adsorption of compounds of B on bare Cu(111), changing the ligands", "Adsorption of the compounds MCl3 on bare Cu(111), changing the central atom M", "Adsorption of BCl3 on the close-packed faces of bare metals, changing the metal", "Adsorption of BCl3 on bare Cu, changing the face", "Adsorption of BCl3 on the metals, nitrides and oxides that meet in selective deposition, changing the surface"], "definition": "The energy of the slab with one adsorbate, less those of the relaxed clean slab and the free adsorbate, so that a negative one means binding. It has no zero-point, thermal or spin–orbit term.", "slab": "The slab was cut from the bulk crystal, with 4 atomic layers. The lowest 2 are held at the bulk's places. Its cell has 64 Cu, and one adsorbate on one side, which is 1.14 per nm².", "structures": "A value beyond DFT is from single points on r²SCAN+rVV10's lattice and structures, and not at its own minimum. The structure with the adsorbate is the lowest found in which it stays whole, from poses that learned potentials proposed. 3 of its Cl are each bonded to 1 Cu of the surface; its B is bonded to 3 Cu of the surface.", "methods": {"RPA": "Exact exchange and the RPA's correlation on PBEsol's orbitals, with PAW, cutoffs of 570 eV for the orbitals and 200 eV for the response, and the DFT code's own corrections for that cutoff and for the mesh. It takes the whole slab, without spin, in a cell 22 Å high, with a shifted 2×2 mesh, and the free adsorbate in a box. The slab has Fermi–Dirac smearing of 0.1 eV.", "the functionals": "Plane-wave PAW DFT, with a dipole correction and Gaussian smearing of 0.2 eV, extrapolated to none. r²SCAN+rVV10 relaxed the slabs at a cutoff of 570 eV with a shifted 2×2 mesh, and their energies are single points with a shifted 4×4 mesh. rev-vdW-DF2 and vdW-DF2 each relaxed the lowest structure and its references again, with no search of its own (so a looser form may be lower in it) and with the slab scaled to its own lattice, at 510 eV (570 for vdW-DF2). The free adsorbate is in a box, at Γ with 0.01 eV of smearing. The DFT code's cutoffs are the middle of a smooth edge, and its single points have its search for lower electronic states. The slab's runs have no spin."}, "known_errors": {"beyond DFT": "This sort of face and adsorbate is unchecked against measurements. Against 16 measured energies of NH₃ and small organic molecules on Cu, Ag, Au and Pt, RPA erred by 0.12 eV (18%) on average, and missed our marks for changes between like cases; r²SCAN+rVV10 erred by 0.22 eV (31%) in the same cases. In tests of convergence alone, a finer mesh or a higher response cutoff moved the RPA by 0.01 eV (1%) on average.", "the functionals": "Against 16 measured energies of NH₃ and small organic molecules on Cu, Ag, Au and Pt, r²SCAN+rVV10 failed our check. It missed them by 0.22 eV on average (31% of their mean), always binding too strongly, and changes between like cases by 0.22 eV (42%). The other methods' errors in the energies were 11% in rev-vdW-DF2, 34% in vdW-DF2 and 55% in RPBE (4 cases). None of those adsorbates had B or Cl. Against the RPA on its own structures, on Cu, Ru, Mo and TiN, r²SCAN+rVV10 bound molecules more strongly by 0.42 eV on average (44%, in 38 cases), and atoms and radicals by 0.45 eV (12%, in 17). rev-vdW-DF2 did so by 21% and 13%. In 70 random cases, two searches that were at least as thorough as this one differed by over 0.05 eV in five (by up to 1.2 eV, or about 50%), and in a sixth only one of them found a minimum with the molecule whole. So a lower structure is missed in a few per cent or more. In 25 cases, 1.3 to 2 times the area moved the energy by 0.02 eV on average (1%), and 0.19 at most. On ten metallic faces two more held layers moved CO's and O's energies by 0.06 eV on average (2%), and by 0.13 at most."}, "adsorption_energy_eV": {"RPA": -0.17, "r²SCAN+rVV10": -0.73, "rev-vdW-DF2": -0.41, "vdW-DF2": -0.33}, "agreement": "All the methods agree on the sign.", "structure": {"about": "In Å, from the slab's nearest atom, with z along the outward normal.", "cell_ang": [[10.07, 0.0, 0.0], [-5.035, 8.721, 0.0], [0.0, 0.0, 27.0]], "adsorbate": ["B -0.01 -1.44 1.80", "Cl 0.00 0.31 2.43", "Cl -1.53 -2.33 2.43", "Cl 1.52 -2.32 2.43"], "nearest_atoms_of_the_slab": ["Cu 0.00 0.00 0.00", "Cu -1.26 -2.18 0.00", "Cu 1.25 -2.17 -0.01", "Cu 1.27 2.20 -0.12", "Cu -1.27 2.20 -0.12", "Cu -3.79 -2.18 -0.12", "Cu -2.53 -4.37 -0.12", "Cu 3.79 -2.18 -0.12", "Cu 2.53 -4.37 -0.12", "Cu -2.56 0.03 -0.13", "Cu 2.56 0.02 -0.13", "Cu 0.00 -4.40 -0.13", "Cu 0.01 -1.46 -2.07"]}, "run_times": ["the RPA on PBEsol's orbitals, in the DFT code, 2 runs (64 to 68 atoms): 107 to 111 s each on one H200.", "the RPA on PBEsol's orbitals, in the DFT code (4 atoms): 23 s on one H100."]}